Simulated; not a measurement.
{"formula": "HoZn3", "space_group": "Pnma", "property": "Bader charges", "method": {"name": "r²SCAN, with Bader's analysis of the density", "program": "our DFT code", "known_error": "In our tests on ten compounds of lanthanides with 4f in the core, our DFT code's charge on the lanthanide was 0.03 to 0.08 e higher than VASP's, and no other element's differed by more."}, "notes": ["Sites are numbered by element in the order of the structure's list, and are given only where an element's atoms differ by 0.05 e or more.", "A Bader charge is not an oxidation state: in a salt it's usually smaller, and in an alloy it also counts how the atoms share the space.", "Our own script averages the atoms' charges, and gives any maximum of the density on a bond between two like atoms of a non-metal or metalloid to those atoms.", "Electrons between the atoms, as in an electride, count as an atom's unless the density has a maximum there.", "The remaining notes are on the crystal's structure and ground state.", "Ho is calculated as trivalent, with its 4f electrons held in the core, so their moment and levels are left out. Its PAW file is pslibrary's, regenerated with an added f projector that was set by agreement with VASP."], "caution": "The crystal's structure or ground state is in some doubt; see the notes after the results.", "structure": {"cell": {"a": 6.62, "b": 4.308, "c": 9.925}, "sites": [["Ho", "4c", 0.2198, 0.25, 0.1615], ["Zn", "4c", 0.0831, 0.25, 0.8534], ["Zn", "4c", 0.2795, 0.25, 0.4563], ["Zn", "4c", 0.4624, 0.25, 0.895]], "relaxed_in": "r²SCAN", "starting_structure": "a measured one from the Crystallography Open Database"}, "values": {"mean_charges_e": {"Ho": 1.51, "Zn": -0.5}, "charges_of_unlike_sites_e": {"Zn1": -0.54, "Zn2": -0.58, "Zn3": -0.39}, "mean_basin_volumes_Å3": {"Ho": 16.9, "Zn": 18.0}}, "ground_state": {"method": "r²SCAN", "program": "our DFT code", "energy_above_hull_meV_per_atom": 0, "magnetic_order_without_4f_moments": "none"}, "notes_on_the_results": {"notes": ["The remaining notes are on the crystal's structure and ground state.", "Only estimates put some other structures of this formula higher, so one may still be lower. They rest partly on a stored DFT result in VASP's r²SCAN, shifted by a fit to the scale of our DFT code's r²SCAN, and partly on a structure that a learned potential relaxed, and DFT didn't."]}, "run_times": {"this_property": ["Our DFT code, r²SCAN single point with Bader charges (16 atoms, 324 k-points): 23 s on 16 vCPUs (AMD EPYC)."]}}